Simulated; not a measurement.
{"formula": "C8H16", "space_group": "P2_1/c", "property": "relaxed structure and formation energy", "method": {"name": "r²SCAN+rVV10", "program": "dft", "known_error": "On molecular and organic crystals with hydrogen in our tests, none with a Hubbard U, it put 14 formation energies 0.1 eV per atom below their measured enthalpies, and made volumes 5% too small, on average. Its competing phases and elements may have used any of our builds. Put on one zero, their energies agreed within 0.13 meV per atom in nine of ten, but about one magnetic run in fifty ended in another state."}, "notes": ["A learned potential took the relaxation's first steps, and DFT finished it. No distortion of lower symmetry was looked for, except any that an order of spins or orbitals brings, so the crystal may be unstable against one.", "The hull is built from a list of measured and predicted phases of these elements, in the same method. Most of those were relaxed by a learned potential and then loosely by DFT, which in a few left the potential's cell as it was.", "The formation energy leaves out zero-point energy, which matters with so much hydrogen.", "The cohesive energy is relative to free atoms, and not to free molecules.", "The groups are judged by their atoms' distances, and leave out bonds to metals.", "A label such as C1 counts that element's sites, in the structure's order.", "The formation energy is relative to graphite and H₂ molecules.", "In a crystal of molecules, the gap in r²SCAN+rVV10 was typically 35 to 45% narrower than by G₀W₀ in our tests."], "structure": {"cell": {"a": 5.906, "b": 5.316, "c": 11.47, "beta": 103.34}, "sites": [["C", "4e", 0.042, 0.0422, 0.1293], ["C", "4e", 0.1332, 0.1537, 0.933], ["C", "4e", 0.2367, 0.0867, 0.064], ["C", "4e", 0.4042, 0.2112, 0.6264], ["H", "4e", 0.0485, 0.7215, 0.3666], ["H", "4e", 0.047, 0.1623, 0.4299], ["H", "4e", 0.1166, 0.5129, 0.7222], ["H", "4e", 0.2721, 0.1764, 0.885], ["H", "4e", 0.3114, 0.0335, 0.6285], ["H", "4e", 0.3331, 0.5907, 0.5656], ["H", "4e", 0.4843, 0.2369, 0.2189], ["H", "4e", 0.4566, 0.6766, 0.9201]], "relaxed_in": "r²SCAN+rVV10", "before_relaxation": {"source": "a measured one from the Crystallography Open Database", "space_group": "P2_1/c", "cell": {"a": 6.084, "b": 5.482, "c": 11.763, "beta": 103.89}, "sites": [["C", "4e", 0.0358, 0.0428, 0.1258], ["C", "4e", 0.1323, 0.1482, 0.9368], ["C", "4e", 0.2288, 0.0856, 0.0658], ["C", "4e", 0.3911, 0.2181, 0.628], ["H", "4e", 0.045, 0.7001, 0.373], ["H", "4e", 0.0554, 0.1921, 0.4325], ["H", "4e", 0.0987, 0.5087, 0.7079], ["H", "4e", 0.2582, 0.1675, 0.8975], ["H", "4e", 0.3105, 0.0621, 0.6274], ["H", "4e", 0.3132, 0.5696, 0.5701], ["H", "4e", 0.4578, 0.2351, 0.2116], ["H", "4e", 0.4851, 0.6923, 0.9108]]}}, "values": {"formation_energy_eV_per_atom": -0.183, "energy_above_hull_meV_per_atom": 31, "cohesive_energy_eV_per_atom": 4.31, "band_gap_eV": 6.8, "gap_is_direct": false, "least_direct_gap_eV": 6.85, "density_g_per_cm3": 1.06, "volume_Å3_per_atom": 7.3, "magnetic_order": "none", "covalent_groups_of_non_metals_per_formula_unit": {"C8H16": 1}, "dimensions_of_bonding": 0, "is_polar": false, "nearest_neighbours_Å": {"C–H": 1.09}, "neighbours": {"C1 and C2": "2 H at 1.09 to 1.10 Å (106° apart) and 2 C at 1.52 to 1.53 Å (C–C–C 112°)", "C3": "1 H at 1.10 Å and 3 C (1 at 1.52 and 2 at 1.53 Å)", "C4": "3 H (2 at 1.09 and 1 at 1.10 Å) and 1 C at 1.52 Å", "H1, H2, H3, H4, H5, H6, H7 and H8": "1 C at 1.09 to 1.10 Å"}, "lowest_mixture_of_other_formulas": [{"formula": "CH4", "space_group": "I-43m", "share_of_atoms": 0.833, "formation_energy_eV_per_atom": -0.258, "structure_is_from": "the Materials Project"}, {"formula": "C", "share_of_atoms": 0.167}], "energy_above_that_mixture_meV_per_atom": 31}, "measured": ["Measured at 150 K: a = 6.084 Å, b = 5.482 Å, c = 11.763 Å and β = 103.89° (Bream and Watkin, Acta Crystallographica E, 2006; COD 2208058). The relaxed volume is 8.0% smaller. In the measured cell, the relaxed fractional coordinates put every atom but H within 0.10 Å of its measured place, and every H within 0.25 Å. A measured place of H is often rough, above all where it was found with X-rays, which hardly see H and put it too near the atom that it is bonded to.", "Measured: volume 7.93 Å³/atom (150 K, diffraction)."], "notes_on_the_results": {"notes": ["Its volume ends 8% smaller than in the measured structure from which it began. The calculation leaves out thermal and zero-point expansion.", "The strongest bonds, judged by their lengths, form separate C₈H₁₆ groups, and the shortest contact between those is H–H at 2.28 Å. Between atoms other than H it is C–C at 3.76 Å.", "Another structure of this formula, one from the Materials Project in space group Pnma, whose strongest bonds, judged by their lengths, form chains, is level with the crystal, and its volume is about 4% smaller.", "Another structure of this formula, a measured one (COD 2208541) in space group P2_1/c too, made of separate C₆H₁₂ molecules, lies 17 meV per atom above the crystal.", "No moments survive from a start with parallel spins.", "The band gap is indirect, from the zone-boundary point k = (0.5, 0, 0) to a point near k = (0, 0.39, 0.02). The least direct gap lies at the zone-boundary point k = (0.5, 0, 0). Here k is in the reciprocal axes of the conventional cell."]}, "run_times": {"relaxation_and_ground_state": ["The learned potential PET-MAD, first guess at the structure, which DFT may not use (48 atoms): 25 s on 4 vCPUs (AMD EPYC).", "r²SCAN+rVV10 single point (48 atoms, 24 k-points, spin-polarised): 7 s on 16 vCPUs (AMD EPYC).", "r²SCAN+rVV10 relaxation, 2 runs (48 atoms): 10 s (120 k-points, 2 steps) and 12 s (24 k-points, 10 steps) on 16 vCPUs (AMD EPYC).", "r²SCAN+rVV10 single point with band energies, 3 runs (48 atoms, 32 k-points): from 8 s (bands at 41 k-points) to 10 s (bands at 74 k-points) on 16 vCPUs (AMD EPYC), summing to 26 s.", "Together these used 16 vCPU-minutes."]}}